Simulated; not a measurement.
{"formula": "SrCu3Mn4O12", "space_group": "Im-3", "property": "magnetic moments under pressure", "method": {"name": "r²SCAN+U (U = 1.7 eV on Mn), from cells of slightly less and more volume with the shape and atoms relaxed, at 0 K", "program": "dft", "known_error": "In our tests of r²SCAN on three strongly magnetic metals, the net moment's fall with pressure was within 12% of the measured one in two of them, but three times too small in YFe₂, and in 29 crystals whose d ln m/d ln V was 1 or more, another meta-GGA found no magnetic order in half, and typically differed by a factor of two in the rest."}, "notes": ["The remaining notes are on the crystal's structure and ground state.", "r²SCAN binds monovalent Cu in oxides too weakly against divalent Cu and the metal, by about 0.1 eV for each Cu atom in our test against measurement. So it makes Cu₂O unstable against CuO and Cu, though the real one is stable.", "r²SCAN+U can choose the wrong magnetic order, or give one to a crystal that really has none."], "caution": "The crystal's structure or ground state is in some doubt; see the notes after the results.", "values": {"log_moment_slope_with_log_volume": 1.02, "hydrostatic_bulk_modulus_GPa": 213}, "structure": {"cell": {"a": 7.246}, "sites": [["Sr", "2a", 0, 0, 0], ["Cu", "6b", 0, 0.5, 0.5], ["Mn", "8c", 0.25, 0.25, 0.25], ["O", "24g", 0, 0.1841, 0.3053]], "relaxed_in": "r²SCAN+U (U = 1.7 eV on Mn)", "starting_structure": "a calculated one from the Alexandria database"}, "ground_state": {"method": "r²SCAN+U", "program": "dft", "energy_above_hull_meV_per_atom": 16, "magnetic_order": "ferrimagnetic", "kind_of_order_is_decided_in_this_method": false}, "notes_on_the_results": {"notes": ["With 2% less and more volume (steps of 0.02 in ln V), and the shape and atoms relaxed, in the same magnetic order, the pressure changes by +4.48 and −4.03 GPa, which is a bulk modulus of 213 GPa.", "The integral of the spin density's size, which is 0.78 μB per atom, changes by −1.93% when squeezed and by +2.15% when stretched, so d ln m/d ln V is 1.02. The net moment changes by −0.003 and +0.006 μB per formula unit.", "The remaining notes are on the crystal's structure and ground state.", "The magnetic order is undecided, since the runs disagree on how the lowest states rank.", "Against the structure on which the magnetic orders were first compared, the lowest one's relaxation shifts atoms by up to 0.05 Å.", "The crystal comes out as a metal with its U, which suits insulators: a U favours moments, and an order of charges or orbitals that would open a gap can be missed."]}, "run_times": {"this_property": ["r²SCAN+U relaxation in a fixed cell, 3 runs (20 atoms, 8×8×8 k-mesh, spin-polarised): from 17 s (1 step) to 26 s (3 steps) on 16 vCPUs (AMD EPYC), summing to 68 s."]}}